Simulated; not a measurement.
{"formula": "C14H16Cl2PtS2", "space_group": "P-1", "property": "orbital make-up of the electronic states", "method": {"name": "r²SCAN+rVV10, with Löwdin's projections of the states", "program": "our DFT code", "known_error": "In our tests on 61 crystals, our DFT code and VASP agreed within 0.05 eV on a centre and 1 point on a share nine times in ten, but another choice of orbitals often changes a share by 10 to 60% of itself, and typically moves a centre by 0.1 eV, or by 0.3 for an early metal's d and 0.7 for a metal's p."}, "notes": ["Our DFT code projects the states on free atoms' orbitals, made orthogonal by Löwdin's method, and our own script averages over energy, so counts and shares are approximate.", "A shell's centre is the mean energy of the middle 80% of its filled states, over all its element's atoms, and its marks are the means around their 10% and 90% points. Its count includes its share of the bonds, so a formally empty shell has one too.", "Energies are from the valence-band top, and states are counted down to −12 eV, or −17 for C 2p, S 3p and Cl 3p. A shell may have gaps between its marks, so its centre is a mean and needn't be a level. Weight in a distant band can pull a mark far out, and the centre too.", "The shares of the highest filled and the lowest empty state are means over any states that are degenerate with them. Those within 0.3 eV can differ, since a flatter band nearby can outweigh that state.", "The rest of the states lies in shells that aren't named, such as most elements' outer s, or in no orbital, as between the atoms. Most metals' empty p shells aren't projected on, so their neighbours' counts and shares take in part of that weight.", "These states are calculated without spin–orbit coupling, which would split Pt 5d.", "The remaining notes are on the crystal's structure and ground state.", "In a crystal of molecules, the gap in r²SCAN+rVV10 was typically 35 to 45% narrower than by G₀W₀ in our tests.", "With spin–orbit coupling a gap in r²SCAN+rVV10 is usually too narrow, so it needn't be nearer the real one than the gap without."], "structure": {"cell": {"a": 6.66, "b": 7.894, "c": 8.426, "alpha": 88.67, "beta": 72.68, "gamma": 66.17}, "sites": [["Pt", "1a", 0, 0, 0], ["C", "2i", 0.0248, 0.4196, 0.1977], ["C", "2i", 0.0348, 0.2736, 0.7111], ["C", "2i", 0.0843, 0.5696, 0.1712], ["C", "2i", 0.1519, 0.573, 0.6598], ["C", "2i", 0.2105, 0.2653, 0.5675], ["C", "2i", 0.2679, 0.4169, 0.5421], ["C", "2i", 0.3327, 0.8211, 0.2522], ["H", "2i", 0.1152, 0.2971, 0.1062], ["H", "2i", 0.1983, 0.6904, 0.6417], ["H", "2i", 0.2193, 0.5666, 0.0594], ["H", "2i", 0.3006, 0.1433, 0.4759], ["H", "2i", 0.3331, 0.7925, 0.3792], ["H", "2i", 0.4018, 0.4119, 0.4288], ["H", "2i", 0.4033, 0.9236, 0.2118], ["H", "2i", 0.4313, 0.6943, 0.1656], ["S", "2i", 0.034, 0.9233, 0.2586], ["Cl", "2i", 0.3894, 0.8358, 0.859]], "relaxed_in": "r²SCAN+rVV10", "starting_structure": "a measured one from the Crystallography Open Database"}, "values": {"filled_shells": {"Pt 5d": {"electrons_per_atom": 8.7, "centre_eV": -1.89, "lower_mark_eV": -5.0, "upper_mark_eV": -0.2}, "C 2p": {"electrons_per_atom": 3.1, "centre_eV": null, "lower_mark_eV": null, "upper_mark_eV": -1.3}, "H 1s": {"electrons_per_atom": 0.7, "centre_eV": -5.9, "lower_mark_eV": -10.5, "upper_mark_eV": -3.3}, "S 3p": {"electrons_per_atom": 3.9, "centre_eV": null, "lower_mark_eV": null, "upper_mark_eV": -1.3}, "Cl 3p": {"electrons_per_atom": 5.5, "centre_eV": -2.18, "lower_mark_eV": -4.5, "upper_mark_eV": -0.3}}, "shares_within_0.3_eV_of_the_valence_band_top_percent": {"Pt 5d": 53, "Cl 3p": 45, "C 2p": 1, "the rest": 1}, "shares_within_0.3_eV_of_the_conduction_band_bottom_percent": {"Pt 5d": 35, "Cl 3p": 20, "S 3p": 20, "C 2p": 15, "H 1s": 1, "the rest": 8}, "shares_of_the_highest_filled_state_percent": {"Pt 5d": 52, "Cl 3p": 46, "C 2p": 1, "the rest": 1}, "shares_of_the_lowest_empty_state_percent": {"Pt 5d": 33, "C 2p": 21, "Cl 3p": 18, "S 3p": 18, "H 1s": 1, "the rest": 8}}, "ground_state": {"method": "r²SCAN+rVV10", "program": "our DFT code", "energy_above_hull_meV_per_atom": 126, "magnetic_order": "none"}, "notes_on_the_results": {"notes": ["Part of C 2p lies far down, among the s bands, which pull its lower mark down to −11.1 eV, and can pull its centre too, which comes out at −5.24 eV, so neither is given as a value.", "Part of S 3p lies far down, among the s bands, which pull its lower mark down to −9.1 eV, and can pull its centre too, which comes out at −4.29 eV, so neither is given as a value."]}, "run_times": {"this_property": ["Our DFT code, r²SCAN+rVV10 single point with density of states (35 atoms, 80 k-points, 560-point k-mesh for the density of states): 1.8 min on 16 vCPUs (Intel Xeon)."]}}